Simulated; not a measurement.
{"formula": "BaTe4O9", "space_group": "C2/c", "property": "band gap under pressure", "method": {"name": "r²SCAN, from cells of slightly less and more volume with the shape and atoms relaxed, at 0 K", "program": "dft", "known_error": "In our tests of r²SCAN on nine mostly stiff crystals without moments, the gap's dE/d ln V was on average 1.0 eV from the measured one and its dE/dP 7 meV per GPa, though a soft crystal's error per GPa can be many times that."}, "notes": ["The slopes leave out spin–orbit coupling, which can change them.", "The remaining notes are on the crystal's structure and ground state.", "The gap in r²SCAN is typically 20 to 30% too narrow, by our tests."], "caution": "Some of these results are doubtful; see the notes after them.", "values": {"gap_slope_with_pressure_meV_per_GPa": -38.7, "gap_slope_with_log_volume_eV": 1.25, "least_direct_gap_slope_with_log_volume_eV": 0.91, "hydrostatic_bulk_modulus_GPa": 32.2}, "structure": {"cell": {"a": 19.693, "b": 4.55, "c": 23.294, "beta": 113.13}, "sites": [["Ba", "8f", 0.2089, 0.2174, 0.1596], ["Te", "8f", 0.0398, 0.323, 0.6528], ["Te", "8f", 0.0831, 0.348, 0.5086], ["Te", "8f", 0.1129, 0.1727, 0.2813], ["Te", "8f", 0.197, 0.0159, 0.4498], ["O", "8f", 0.0064, 0.4975, 0.0566], ["O", "8f", 0.0602, 0.2833, 0.1822], ["O", "8f", 0.0906, 0.2145, 0.746], ["O", "8f", 0.1128, 0.2611, 0.4349], ["O", "8f", 0.1261, 0.2633, 0.6412], ["O", "8f", 0.1361, 0.311, 0.0321], ["O", "8f", 0.1672, 0.0651, 0.8607], ["O", "8f", 0.203, 0.2355, 0.2763], ["O", "8f", 0.2383, 0.1782, 0.551]], "relaxed_in": "r²SCAN", "starting_structure": "a measured one from the Crystallography Open Database"}, "ground_state": {"method": "r²SCAN", "program": "dft", "energy_above_hull_meV_per_atom": 0, "band_gap_eV": 3.54, "band_gap_with_spin_orbit_eV": 3.47, "magnetic_order": "none"}, "notes_on_the_results": {"notes": ["With 2% less and more volume (steps of 0.02 in ln V), and the shape and atoms relaxed, the pressure changes by +0.69 and −0.60 GPa, which is a bulk modulus of 32.2 GPa. Each 1% of volume changes a by 0.49%, b by 0.34% and c by 0.17%, and the angles too.", "The r²SCAN gap changes by −26 meV when squeezed and by +24 meV when stretched, so dE/d ln V is 1.25 eV and dE/dP is −38.7 meV per GPa.", "The least direct gap changes by −19 meV when squeezed and by +18 meV when stretched, so its dE/d ln V is 0.91 eV and its dE/dP is −28.2 meV per GPa.", "A slope of under 1 eV in the volume is within the method's error, so even its sign is unsure."]}, "run_times": {"this_property": ["r²SCAN relaxation in a fixed cell, 7 runs (56 atoms, 48 k-points): from 82 s (5 steps) to 4.3 min (9 steps) on 16 vCPUs, summing to 17 min.", "r²SCAN single point with band energies, 3 runs (56 atoms, 12 k-points): from 26 s (bands at 32 k-points) to 30 s (bands at 28 k-points) on 16 vCPUs (AMD EPYC), summing to 85 s.", "Together these used 4.8 vCPU-hours."]}}